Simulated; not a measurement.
{"formula": "Rh4Zn2InSn", "space_group": "P4/mmm", "property": "optical response and colour of a metal", "method": {"name": "r²SCAN", "program": "dft", "known_error": "In our tests on 21 metals, its reflectance near 633 nm missed the measured one by 4 percentage points in the median, but by 19 to 28 in copper, TiN and AuAl₂, and in an earlier test by 38 in VN."}, "notes": ["The spectrum is that of independent particles, without local fields or spin–orbit coupling. The free electrons' damping isn't calculated, but taken as 0.1 eV. The transitions between bands are smeared by 0.1 eV, and their lifetimes, which would smooth peaks and dips, are left out.", "A reflectance is a flat surface's at normal incidence, and the colour is that of its mirror reflection in daylight. They and ε are means over polarisations. The film is free-standing and has that mean ε, and the sunlight is AM1.5G. The sphere is far smaller than the wavelength, and a value for a range is a mean over photon energy.", "The lowest plasmon is taken as the first energy at which ε₁ rises through zero with an ε₂ under 2, or under 5 if that zero is sharp. The strongest peak of energy loss can lie far higher. Over 8 eV ε₁ often grazes zero, so the plasmon can be many eV wide, and another zero could have counted. Its energy hasn't been tested against measurement."], "values": {"unscreened_plasma_energy_of_free_electrons_eV": 4.73, "polarisation_of_plasmon_and_onset": "none, as they are those of the mean ε", "lowest_plasmon_eV": 13.44, "interband_onset_eV": null, "reflectance_percent": {"450 nm": 47, "550 nm": 54, "633 nm": 52, "650 nm": 52}, "permittivity_at_633_nm": {"ε1": 2.8, "ε2": 21}, "interband_ε2": {"0.5 eV": 13, "0.75 eV": 16, "1 eV": 23, "1.25 eV": 23, "1.5 eV": 20, "2 eV": 21, "3 eV": 12, "5 eV": 5.2}, "colour_CIELAB": {"L*": 78, "a*": -3, "b*": 6, "C*": 7}, "sunlight_absorbed_by_an_opaque_piece_percent": 46, "daylight_through_a_10_nm_film_percent": 24, "width_of_hyperbolic_range_eV": 0.0, "absorption_of_a_small_sphere_in_water_um2_per_um3": {"400 to 700 nm": 17, "700 to 1350 nm": 6.1}, "mean_interband_ε2_from_800_to_2500_nm": 20}, "structure": {"cell": {"a": 4.383, "c": 6.207}, "sites": [["Rh", "4i", 0, 0.5, 0.246], ["Zn", "1a", 0, 0, 0], ["Zn", "1d", 0.5, 0.5, 0.5], ["In", "1b", 0, 0, 0.5], ["Sn", "1c", 0.5, 0.5, 0]], "relaxed_in": "r²SCAN", "starting_structure": "a calculated one from the Open Quantum Materials Database"}, "ground_state": {"method": "r²SCAN", "program": "dft", "energy_above_hull_meV_per_atom": 0, "magnetic_order": "none"}, "notes_on_the_results": {"notes": ["The mean ε₁ first rises through zero at 0.89 eV, but with an ε₂ of 22 that is too damped to count as a plasmon. The lowest zero that is sharp, or has little loss, is the plasmon at 13.44 eV.", "Up to 8 eV, the mean ε₂ of the transitions between bands has local peaks of 24 at 1.2 eV and 8.9 at 5.6 eV. It is already over 1 at 0.3 eV, the lowest energy that is looked at, so no onset is given. A clear window, in which it stays under 1 just above the plasmon, is looked for only where the plasmon lies under 5 eV.", "Between 0.5 and 5 eV, a small sphere of it in water absorbs with its most prominent peak at 4.08 eV, where its cross-section for each volume is 53 μm² per μm³ and ε is 0.10 + 5.9i. The sphere's plasmon needs ε₁ near −3.5 and a small ε₂.", "From 2.85 eV to 3.07 eV, ε₁ is negative for one polarisation and positive for another, and that is the widest of several such stretches. But to count as hyperbolic it has to be larger in size than ε₂ in both, and no such range is 0.05 eV wide. Within that stretch it comes nearest at 2.92 eV, where ε is −0.25 + 12i across c and 0.26 + 12i along c."]}, "run_times": {"this_property": ["r²SCAN single point with independent-particle optics (8 atoms, 490 k-points, 245-point k-mesh for the optics, 119 bands, k·p interpolation between the k-points): 76 s on 4 vCPUs (AMD EPYC)."]}}